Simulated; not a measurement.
{"formula": "Ba2CoRuO6", "space_group": "I4/mmm", "property": "band gap", "method": {"name": "HSE06, without phonons or spin–orbit coupling", "program": "dft", "known_error": "In our tests on 44 magnetic insulators of 3d metals, HSE06 missed the measured gap, mostly an edge of absorption, by 0.7 eV on average, and was usually too wide."}, "notes": ["Whether the gap is direct is judged in the zone of the magnetic cell, which is twice as large as the crystal's primitive cell and folds its bands.", "An atomic sphere holds only a third to three quarters of a 4d or 5d ion's spin.", "The remaining notes are on the crystal's structure and ground state.", "r²SCAN+U can choose the wrong magnetic order, or give one to a crystal that really has none.", "With a U, an order of the d orbitals can distort a crystal far more than it really does."], "caution": "Some of these results are doubtful; see the notes after them.", "values": {"band_gap_eV": 1.63, "gap_type": "indirect", "least_direct_gap_eV": 1.69, "sizes_of_the_largest_moments_within_atomic_spheres_μB": {"Co": 3.06, "Ru": 1.55, "O": 0.22}}, "structure": {"cell": {"a": 5.756, "c": 7.836}, "sites": [["Ba", "4d", 0, 0.5, 0.25], ["Co", "2a", 0, 0, 0], ["Ru", "2b", 0, 0, 0.5], ["O", "4e", 0, 0, 0.2523], ["O", "8h", 0.2619, 0.2619, 0]], "relaxed_in": "r²SCAN+U (U = 2.3 eV on Co)", "starting_structure": "a calculated one from the Alexandria database"}, "ground_state": {"method": "r²SCAN+U", "program": "dft", "energy_above_hull_meV_per_atom": 38, "band_gap_eV": 0.0, "magnetic_order": "antiferromagnetic"}, "notes_on_the_results": {"notes": ["HSE06 can hold up moments and open a false gap in a compound of a 4d or 5d metal that is really a metal, as many ruthenates and molybdates are.", "The structure was relaxed as a metal's, since r²SCAN+U leaves it no gap.", "The remaining notes are on the crystal's structure and ground state.", "The crystal's relaxation began in space group Fm-3m with 10 atoms in the primitive cell, and didn't keep that symmetry.", "The crystal lies 38 meV per atom above another structure of this formula, one from our own calculations in space group C2/m.", "Against the structure on which the magnetic orders were first compared, the lowest one's relaxation strains the crystal by up to 2.7% and shifts atoms by up to 0.06 Å.", "The crystal comes out as a metal with its U, which suits insulators: a U favours moments, and an order of charges or orbitals that would open a gap can be missed.", "The ground state leaves out spin–orbit coupling, which is strong on Ru, and can change or remove the moments, and with them the order and any gap."]}, "run_times": {"this_property": ["HSE06 single point with band energies, 2 runs (20 atoms, 64 k-points, spin-polarised): 38 s (bands at 6 k-points) and 63 s (bands at 4 k-points) on 16 vCPUs."]}}